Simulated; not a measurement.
{"formula": "La2Ni4GaGe3", "space_group": "P-4m2", "property": "electric field gradients and quadrupole couplings", "method": {"name": "r²SCAN", "program": "our DFT code", "known_error": "In our tests on 74 crystals, 83 quadrupole couplings of various elements lay typically 10% from the measured ones, and within 25% four times in five, though small ones can be far off."}, "notes": ["The gradients are for atoms at rest. Vzz is the tensor's principal value of largest size. A coupling is the size of eQVzz/h, for the isotope's tabulated quadrupole moment Q (Stone, IAEA, INDC(NDS)-0833, 2021). A site's number counts its element's sites in the structure's order."], "caution": "Some of these results are doubtful; see the notes after them.", "structure": {"cell": {"a": 4.187, "c": 9.756}, "sites": [["La", "2g", 0, 0.5, 0.2478], ["Ni", "1a", 0, 0, 0], ["Ni", "1b", 0.5, 0.5, 0], ["Ni", "2g", 0, 0.5, 0.6278], ["Ga", "1c", 0.5, 0.5, 0.5], ["Ge", "1d", 0, 0, 0.5], ["Ge", "2g", 0, 0.5, 0.8763]], "relaxed_in": "r²SCAN", "starting_structure": "a calculated one from the Alexandria database"}, "values": {"sites": {"La": {"Vzz_1e21_V_per_m2": 4.53, "asymmetry": 0.4, "isotope": "139La", "quadrupole_coupling_size_MHz": 22.6, "highest_NQR_line_MHz": 4.76}, "Ni1": {"Vzz_1e21_V_per_m2": 0.57, "asymmetry": 0.0, "isotope": "61Ni", "quadrupole_coupling_size_MHz": 2.24, "highest_NQR_line_MHz": 1.12}, "Ni2": {"Vzz_1e21_V_per_m2": 0.64, "asymmetry": 0.0, "isotope": "61Ni", "quadrupole_coupling_size_MHz": 2.49, "highest_NQR_line_MHz": 1.24}, "Ni3": {"Vzz_1e21_V_per_m2": 1.77, "asymmetry": 0.55, "isotope": "61Ni", "quadrupole_coupling_size_MHz": 6.95, "highest_NQR_line_MHz": 3.64}, "Ga": {"Vzz_1e21_V_per_m2": -5.55, "asymmetry": 0.0, "Vzz_axis": "along c", "isotope": "69Ga", "quadrupole_coupling_size_MHz": 22.9, "highest_NQR_line_MHz": 11.5}, "Ge1": {"Vzz_1e21_V_per_m2": -7.5, "asymmetry": 0.0, "isotope": "73Ge", "quadrupole_coupling_size_MHz": 35.5, "highest_NQR_line_MHz": 5.92}, "Ge2": {"Vzz_1e21_V_per_m2": 0.88, "asymmetry": 0.14, "isotope": "73Ge", "quadrupole_coupling_size_MHz": 4.15, "highest_NQR_line_MHz": 0.691}}}, "ground_state": {"method": "r²SCAN", "program": "our DFT code", "energy_above_hull_meV_per_atom": 0, "magnetic_order": "none"}, "notes_on_the_results": {"notes": ["By Löwdin's projections, Ga's p orbital along the axis of Vzz holds 0.89 electrons, and the two across it 0.72 each on average. These counts move charge from anions to cations, so they compare only between sites with like neighbours, and to about 0.03 electron. In our tests an imbalance of under 0.2 electron followed the gradient poorly.", "The gradient at Ni1, Ni2 and Ni3 is less sure than the known error says. In our repeats of gradients over 0.3 × 10²¹ V/m² that passed our other checks, our DFT code's and VASP's sizes differed by over a quarter at 17 of 48 sites of Ni and 12 of 44 of Ir, against 4% of all others.", "At La, Ni1, Ni2, Ni3, Ge1 and Ge2, a coarser mesh of k-points may change the gradient by up to a quarter, or by 0.04 × 10²¹ V/m² where it is small."]}, "run_times": {"this_property": ["Our DFT code, r²SCAN single point with electric field gradients, 2 runs (10 atoms): 27 s (1,152 k-points) and 39 s (2,352 k-points) on 16 vCPUs (AMD EPYC).", "Our DFT code, r²SCAN single point (10 atoms, 576 k-points): 71 s on 4 vCPUs (AMD EPYC).", "Together these used 22 vCPU-minutes."]}}